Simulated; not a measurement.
{"fragment": "SiH3I", "formula": "SiH3I", "face": "HfSi(210)", "about": "Part of a network of reactions for the thermal atomic layer deposition of HfSi on itself. The slab was cut from the crystal at rev-vdW-DF2's lattice (a = 6.878, b = 3.778, c = 5.234 Å), and is 6.0 Å thick, with its lowest 42% of atoms held and Si outermost. In rev-vdW-DF2 it had the lowest surface energy of 39 endings of 9 low-index faces that aren't polar, each in its smallest cell, at chemical potentials midway between those of the film's equilibria with its two neighbouring solids. In rev-vdW-DF2's tests of this slab with Cl, CO and an adatom, a finer k-mesh than the energies' moved an energy of adsorption by up to 0.004 eV (0.2%), a wider cell (where the site was the same) by 0.009 eV (0.5%), and more held layers by 0.07 eV (4.1%), where the percentages are of those energies' mean size.", "method": "Plane-wave PAW DFT. rev-vdW-DF2 made the structures and vibrations, from starts that learned potentials proposed, and r²SCAN+rVV10, optB88-vdW and RPBE are single points on those structures. optB88-vdW is close kin to rev-vdW-DF2, so their agreement shows little, and RPBE has no dispersion, so it binds large fragments too weakly. A star marks what is adsorbed. Each fragment is alone in its cell on a clean face, where a film that grows is crowded and rough. Energies are electronic, with no zero-point energy unless they say so. The slab is Hf24Si24, with its lowest 20 atoms held, in a cell of 1.07 nm² by 22.5 Å, with a dipole correction. Its k-mesh is 2×2 shifted for structures and 3×3 for energies, which are extrapolated from a Gaussian smearing of 0.2 eV. Each energy had a search for lower electronic states. rev-vdW-DF2's also tested for a magnet, and the other methods have spin only where it found one. Free molecules and solids were relaxed in rev-vdW-DF2 too, in cells and meshes of their own, and each method has one cutoff for them and the slab. Atoms count as bonded within 1.22 times the sum of their covalent radii plus 0.1 Å, and hollows of different stacking aren't told apart. Wavenumbers are with the slab held still, so by the reduced mass the stretch of a bond to one of its atoms is too low, by up to about half where that atom is much the lighter.", "search": "The learned potential PET-MAD relaxed 40 starts, which were made by bringing the free molecule down onto the face, and as that could put its centre on the slab, 24 more that were docked. It then tried 16 changes to the lowest. Another learned potential relaxed 96 more starts. DFT relaxed 5 of the proposed structures.", "known_errors": ["Against 9 binding energies of H, O and small molecules on Ru, Rh and Ir, derived from measurements, the mean absolute error was 0.33 eV (29% of the mean size) in rev-vdW-DF2, 0.49 (43%) in r²SCAN+rVV10, 0.33 (29%) in optB88-vdW and 0.29 (25%) in RPBE. In rev-vdW-DF2, all of them were too strong. RPBE's error is mostly that of NH₃ and two alkanes, which it binds too weakly or not at all. In rev-vdW-DF2, 7 differences between them of over 0.2 eV (0.61 on average) were 25% off, and 100% had the right sign. So rev-vdW-DF2 missed our pass mark (0.2 eV and 25%, with differences under 50% off and 85% right in sign). Trends between faces are barely tested. No measured case had a halogen, a precursor or a large ligand, or was on Mo or a compound.", "A random 75 early fragments were searched again, about three times as hard and from another seed. In rev-vdW-DF2 that found a state over 0.1 eV lower (3% of a mean formation energy) in 6 of them, by at most 0.8 eV. The larger ones among them had had about 50 to 65 starts on PET-MAD, where later ones have 112."], "first_starts_that_became_something_else_on_PET-MAD": {"SiH3* + I*": 24, "SiH2I* + H*": 5, "SiH2* + H* + I*": 1}, "adsorption_energy_eV": {"reaction": "SiH3I(g) → SiH3I*", "rev-vdW-DF2": -1.96, "r²SCAN+rVV10": -2.05, "optB88-vdW": -1.87, "RPBE": -0.97, "range": "1.08 eV, 63% of their mean size (0.18 eV without RPBE)", "signs": "agree"}, "formation_energy_eV": {"reaction": "SiH4(g) + HI(g) → SiH3I* + H2(g)", "rev-vdW-DF2": -2.62, "r²SCAN+rVV10": -2.75, "optB88-vdW": -2.54, "RPBE": -1.58, "range": "1.17 eV, 49% of their mean size (0.21 eV without RPBE)", "signs": "agree"}, "desorption": {"about": "Whole, by detailed balance with an ideal gas, assuming that every collision sticks with no barrier, on 15 sites a nm². It may react sooner. The adsorbate's atoms vibrate harmonically on a rigid slab, with imaginary modes and those under 50 cm⁻¹ raised to that, which understates the entropy of what is loosely bound.", "°C": [200, 300, 400], "rev-vdW-DF2_zero_point_change_on_adsorbing_eV": -0.01, "free_energy_of_adsorption_at_10_Pa_eV": {"rev-vdW-DF2": [-0.72, -0.46, -0.21], "r²SCAN+rVV10": [-0.81, -0.55, -0.3], "optB88-vdW": [-0.63, -0.37, -0.11], "RPBE": [0.28, 0.53, 0.79]}, "log10_rate_constant_per_s": {"rev-vdW-DF2": [-3.8, -0.3, 2.2], "r²SCAN+rVV10": [-4.8, -1.1, 1.5], "optB88-vdW": [-2.9, 0.5, 2.9], "RPBE": [6.8, 8.5, 9.6], "range": [11.6, 9.6, 8.1], "range_without_RPBE": [1.9, 1.6, 1.4]}}, "in_rev-vdW-DF2": {"bonded": "Si to 2 Hf and 1 Si; H to 1 Hf (×2); I to 1 Hf", "bonds_to_the_slab_Å": {"Si1–Hf(s)": [2.67, 2.79], "Si1–Si(s)": [2.68], "H2–Hf(s)": [1.97], "H3–Hf(s)": [2.05], "I5–Hf(s)": [3.01]}, "own_bonds_Å": {"Si1–H2": 1.64, "Si1–H3": 1.64, "Si1–H4": 1.49, "Si1–I5": 2.83}, "bader_charge_e": -0.79, "bader_charges_e": {"Si1": 1.55, "H2": -0.6, "H3": -0.62, "H4": -0.62, "I5": -0.49}, "work_function_eV": {"clean": 4.4, "with_it": 4.62}, "d_band_centre_of_the_bonded_atoms_when_clean_eV": 1.4, "largest_move_of_a_slab_atom_Å": 0.17, "wavenumbers_cm-1": "43 53 84 125 209 281 467 532 597 717 1208 1327 1368 1412 2159", "poses_and_their_eV_above_it_on_the_structures_mesh": [["Si to 2 Hf and 1 Si; H to 1 Hf (×2); I to 1 Hf", 0.0], ["Si to 2 Hf; H to 1 Hf; I to 1 Hf", 0.34], ["Si to 1 Hf; H to 1 Hf; I to 2 Hf", 0.51], ["Si to 2 Hf; H to 1 Hf (×2)", 0.53]], "structure_Å": "Si1 0.00 0.00 1.52; H2 0.40 1.54 1.11; H3 -0.74 -1.46 1.56; H4 0.70 -0.05 2.84; I5 -2.31 1.34 2.45; Hf(s) 0.33 1.21 -0.83; Hf(s) -0.31 -2.03 -0.36; Si(s) 2.05 -0.81 0.00; Hf(s) -2.70 2.56 -0.27"}, "doubts": ["Some of these results are doubtful; see the notes after them."], "notes_on_the_results": {"doubts": ["In DFT 1 of its 5 starts didn't stay whole, and the lowest of those became SiH3* + I*, so this minimum may be a high and short-lived one, whose energy is no guide to how strongly the face binds it."]}, "run_times": ["a search for a fragment's poses with the learned potential PET-MAD (53 atoms): 237 s on 16 vCPUs (AMD EPYC).", "relaxations with a learned potential, and not DFT (53 atoms): 13 s on one shared H100.", "rev-vdW-DF2 relaxation of a slab, 6 runs (48 to 53 atoms): 47 to 167 s each on 16 vCPUs (Intel Xeon).", "rev-vdW-DF2 single point on a slab, with a search for lower electronic states, 3 runs (48 to 53 atoms): 25 to 248 s each on 16 vCPUs (AMD EPYC, Intel Xeon).", "r²SCAN+rVV10 single point on a slab, with a search for lower electronic states, 2 runs (48 to 53 atoms): 90 to 345 s each on 16 vCPUs (AMD EPYC, Intel Xeon).", "optB88-vdW single point on a slab, with a search for lower electronic states, 2 runs (48 to 53 atoms): 38 to 50 s each on 16 vCPUs (AMD EPYC).", "RPBE single point on a slab, with a search for lower electronic states, 2 runs (48 to 53 atoms): 24 to 42 s each on 16 vCPUs (AMD EPYC, Intel Xeon).", "rev-vdW-DF2 force constants of an adsorbate by finite differences in the DFT code (53 atoms): 468 s on 16 vCPUs (AMD EPYC)."]}